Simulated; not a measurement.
{"formula": "La2Au3Ga2", "space_group": "Cmcm", "property": "Bader charges", "method": {"name": "r²SCAN, with Bader's analysis of the density", "program": "our DFT code", "known_error": "In our tests on over 100 crystals, our DFT code's and VASP's mean charges of an element differed by 0.01 e in the median, and by about 0.3 e at most, in perchlorates, where our DFT code's match a calculation with all the electrons."}, "notes": ["Sites are numbered by element in the order of the structure's list, and are given only where an element's atoms differ by 0.05 e or more.", "A Bader charge is not an oxidation state: in a salt it's usually smaller, and in an alloy it also counts how the atoms share the space.", "Our own script averages the atoms' charges, and gives any maximum of the density on a bond between two like atoms of a non-metal or metalloid to those atoms.", "Electrons between the atoms, as in an electride, count as an atom's unless the density has a maximum there.", "The values leave out spin–orbit coupling."], "structure": {"cell": {"a": 4.324, "b": 20.191, "c": 7.29}, "sites": [["La", "4c", 0, 0.0587, 0.25], ["La", "4c", 0, 0.8417, 0.25], ["Au", "4c", 0, 0.2219, 0.25], ["Au", "8f", 0, 0.4355, 0.0557], ["Ga", "8f", 0, 0.3094, 0.5594]], "relaxed_in": "r²SCAN", "starting_structure": "a calculated one from the Alexandria database"}, "values": {"mean_charges_e": {"La": 1.59, "Au": -1.17, "Ga": 0.16}, "charges_of_unlike_sites_e": {"La1": 1.62, "La2": 1.55, "Au1": -1.32, "Au2": -1.09}, "mean_basin_volumes_Å3": {"La": 22.2, "Au": 26.9, "Ga": 16.9}}, "ground_state": {"method": "r²SCAN", "program": "our DFT code", "energy_above_hull_meV_per_atom": 59, "magnetic_order": "none"}, "run_times": {"this_property": ["Our DFT code, r²SCAN single point with Bader charges (14 atoms, 320 k-points): 11 s on 16 vCPUs (AMD EPYC)."]}}